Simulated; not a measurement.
{"formula": "CuCoV2O7", "space_group": "P1", "property": "orbital make-up of the electronic states", "method": {"name": "r²SCAN+U (U = 2.3 eV on Co and 1 eV on V), with Löwdin's projections of the states", "program": "our DFT code", "known_error": "In our tests on eleven compounds of Cr to Ni, VASP's U, which acts on other orbitals than our DFT code's, gave the d states 1 to 9 points more of the valence edge, in one made the lowest empty state another band's, and moved the d states' centre up by up to 0.4 eV and the anion's p down by up to 0.6 in the five where those were compared, while another choice of orbitals often changes a share by 10 to 60% of itself."}, "notes": ["Our DFT code projects the states on free atoms' orbitals, made orthogonal by Löwdin's method, and our own script averages over energy, so counts and shares are approximate.", "A shell's centre is the mean energy of the middle 80% of its filled states, over all its element's atoms, and its marks are the means around their 10% and 90% points. Its count includes its share of the bonds, so a formally empty shell has one too.", "What a shell has below the lowest energy that is counted, as in the 2s bands of N, O and F, is left out, so its count can be short.", "Energies are from the valence-band top, and states are counted down to −12 eV. A shell may have gaps between its marks, so its centre is a mean and needn't be a level. Weight in a distant band can pull a mark far out, and the centre too.", "The U lowers the filled states of the shell that it acts on and raises the empty ones, so these figures depend on its size.", "The shares of the highest filled and the lowest empty state are means over any states that are degenerate with them. Those within 0.3 eV can differ, since a flatter band nearby can outweigh that state.", "The rest of the states lies in shells that aren't named, such as most elements' outer s, or in no orbital, as between the atoms. Most metals' empty p shells aren't projected on, so their neighbours' counts and shares take in part of that weight.", "The remaining notes are on the crystal's structure and ground state.", "r²SCAN binds monovalent Cu in oxides too weakly against divalent Cu and the metal, by about 0.1 eV for each Cu atom in our test against measurement. So it makes Cu₂O unstable against CuO and Cu, though the real one is stable.", "r²SCAN+U can choose the wrong magnetic order, or give one to a crystal that really has none."], "caution": "The crystal's structure or ground state is in some doubt; see the notes after the results.", "structure": {"cell": {"a": 5.022, "b": 5.298, "c": 5.286, "alpha": 104.22, "beta": 99.52, "gamma": 99.96}, "sites": [["Cu", "1a", 0, 0, 0], ["Co", "1a", 0.0049, 0.6355, 0.3668], ["V", "1a", 0.413, 0.5115, 0.9212], ["V", "1a", 0.6044, 0.0562, 0.4581], ["O", "1a", 0.174, 0.3753, 0.0809], ["O", "1a", 0.2675, 0.9126, 0.2639], ["O", "1a", 0.2646, 0.633, 0.6915], ["O", "1a", 0.5264, 0.238, 0.7579], ["O", "1a", 0.7174, 0.7529, 0.1094], ["O", "1a", 0.7494, 0.2922, 0.3407], ["O", "1a", 0.8378, 0.9043, 0.6235]], "relaxed_in": "r²SCAN+U (U = 2.3 eV on Co and 1 eV on V)", "starting_structure": "a calculated one from the Open Quantum Materials Database"}, "values": {"filled_shells": {"Cu 3d": {"electrons_per_atom": 9.2, "centre_eV": -2.04, "lower_mark_eV": -4.7, "upper_mark_eV": -0.7}, "Co 3d": {"electrons_per_atom": 7.1, "centre_eV": -2.53, "lower_mark_eV": -5.4, "upper_mark_eV": -0.3}, "V 3d": {"electrons_per_atom": 2.9, "centre_eV": -4.2, "lower_mark_eV": -5.6, "upper_mark_eV": -1.6}, "O 2p": {"electrons_per_atom": 4.9, "centre_eV": -3.42, "lower_mark_eV": -5.5, "upper_mark_eV": -1.1}}, "shares_within_0.3_eV_of_the_valence_band_top_percent": {"Co 3d": 57, "O 2p": 31, "Cu 3d": 7, "V 3d": 3, "the rest": 2}, "shares_within_0.3_eV_of_the_conduction_band_bottom_percent": {"Cu 3d": 55, "O 2p": 25, "V 3d": 15, "Co 3d": 1, "the rest": 4}, "shares_of_the_highest_filled_state_percent": {"Co 3d": 60, "O 2p": 32, "Cu 3d": 5, "V 3d": 2, "the rest": 1}, "shares_of_the_lowest_empty_state_percent": {"Cu 3d": 64, "V 3d": 16, "O 2p": 15, "the rest": 5}, "other_spins_edge_below_the_valence_band_top_eV": 0.11, "other_spins_edge_above_the_conduction_band_bottom_eV": 1.22, "top_and_bottom_have_opposite_spins": true}, "ground_state": {"method": "r²SCAN+U", "program": "our DFT code", "energy_above_hull_meV_per_atom": 29, "magnetic_order": "ferrimagnetic", "kind_of_order_is_decided_in_this_method": false}, "notes_on_the_results": {"notes": ["The remaining notes are on the crystal's structure and ground state.", "Started from a learned potential's guess instead, DFT relaxes the crystal into another form, with space group P1 and 12.07 Å³ per atom, which is 4 meV per atom lower.", "The magnetic order is undecided, since the lowest states are too close to rank with confidence.", "The gap depends on the order: in r²SCAN+U and on the same k-points, another state, with opposed spins and no net moment, has a gap that is 0.22 eV wider.", "The electrons with a U may settle in several states, and this is the lowest that a search found in this cell.", "The crystal has moments on Cu, which has no U, and in our tests on such compounds the gap in r²SCAN+U was typically a third of HSE06's."]}, "run_times": {"this_property": ["Our DFT code, r²SCAN+U single point with density of states (11 atoms, 6×6×6 k-mesh, 1,452-point k-mesh for the density of states, spin-polarised): 2.6 min on 16 vCPUs (AMD EPYC)."]}}